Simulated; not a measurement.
{"formula": "Ca2EuIrO6", "space_group": "R-3", "property": "magnetic ground state among collinear orders", "method": {"name": "r²SCAN", "program": "dft", "known_error": "On compounds whose moments are Eu's in our tests, it told rightly whether a magnet has a net moment or is an antiferromagnet in 40 of 65, gave a net moment to 25 of the 51 antiferromagnets, and gave moments to all 6 that have no magnetic order. Its competing phases and elements may have used any of our builds. Put on one zero, their energies agreed within 0.13 meV per atom in nine of ten, but about one magnetic run in fifty ended in another state."}, "notes": ["The moments are spins alone, and a site's is that within a sphere whose radius is about 0.4 of its atom's shortest bond. That holds only a third to three quarters of a 4d or 5d ion's spin.", "The values with spin–orbit coupling rest on a further run, with no atom moved and the spins started along c. All the others leave it out.", "The polarisation is averaged over about 0.1 eV.", "r²SCAN can make the volume of a compound of divalent Eu 5% too small. It also binds trivalent Eu too weakly, by about 0.6 eV for each Eu atom beyond its usual error, in our test against measurement.", "The magnetic orders were compared without spin–orbit coupling, which is strong on Ir, and can change which is lowest.", "r²SCAN can give a metal moments that are too large, or that the real one lacks, and can choose the wrong order."], "caution": "Some of these results are doubtful; see the notes after them.", "structure": {"cell": {"a": 5.832, "c": 13.687}, "sites": [["Ca", "6c", 0, 0, 0.2739], ["Eu", "3a", 0, 0, 0], ["Ir", "3b", 0, 0, 0.5], ["O", "18f", 0.0401, 0.2909, 0.5834]], "relaxed_in": "r²SCAN", "starting_structure": "a calculated one, made by putting other elements into a structure from the Materials Project or the Crystallography Open Database and relaxing it with the learned potential PET-OMat"}, "values": {"magnetic_order": "ferrimagnetic", "kind_of_order_is_decided_in_this_method": true, "net_moment_μB_per_formula_unit": 4.0, "magnetisation_T": 0.35, "site_moments_μB": {"Eu": 6.07, "Ir": -0.93, "O": -0.15}, "spin_polarisation_at_fermi_level_percent": 100, "whole_band_gap_of_the_insulating_spin_eV": 3.72, "with_spin_orbit": {"sizes_of_spin_moments_μB": {"Eu": 6.02, "Ir": 0.83, "O": 0.14}, "net_spin_moment_μB_per_formula_unit": 4.17}, "without_it_on_the_same_k_points": {"sizes_of_spin_moments_μB": {"Eu": 6.07, "Ir": 0.93, "O": 0.15}, "net_spin_moment_μB_per_formula_unit": 4.0}, "list_of_orders": [{"order": "the ground state's order (spins opposed in none of the Ir–Ir pairs at 5.65 Å, none of the Eu–Eu pairs at 5.65 Å and all of the Eu–Ir pairs at 4.06 Å)", "energy_meV_per_magnetic_atom": -86}, {"order": "spins opposed in 2/3 of the Ir–Ir pairs at 5.65 Å, 2/3 of the Eu–Eu pairs at 5.65 Å and 2/3 of the Eu–Ir pairs at 4.06 Å", "energy_meV_per_magnetic_atom": -45}, {"order": "spins opposed in 1/3 of the Ir–Ir pairs at 5.65 Å, 1/3 of the Eu–Eu pairs at 5.65 Å and half of the Eu–Ir pairs at 4.06 Å", "energy_meV_per_magnetic_atom": -30}, {"order": "spins opposed in all of the Ir–Ir pairs at 5.65 Å, none of the Eu–Eu pairs at 5.65 Å and half of the Eu–Ir pairs at 4.06 Å", "energy_meV_per_magnetic_atom": -27}, {"order": "parallel spins", "energy_meV_per_magnetic_atom": 0}]}, "ground_state": {"method": "r²SCAN", "program": "dft", "energy_above_hull_meV_per_atom": 61}, "notes_on_the_results": {"notes": ["By their coarse meshes of k-points, the list's energies can be several meV off.", "Its Eu has a moment of about 6 μB, which marks it as trivalent, or nearly so. The real trivalent ion has no moment in its ground state, since its orbital moment, which is left out here, cancels its spin. r²SCAN also puts its one empty majority-spin 4f level at or just above the Fermi level, which closes any real gap or makes it far too narrow.", "Spins are opposed in all of the Eu–Ir pairs at 4.07 Å and in none of the Eu–Eu pairs at 5.67 Å.", "This is the lowest state found from 11 collinear starts. The list's distances and energies, per Eu or Ir atom, are from rougher runs with fewer k-points, on the structure relaxed from parallel spins. With the two compared states relaxed and with the full k-points, this state lies 90 meV per Eu or Ir atom below parallel spins. The list leaves out further states, from −23 up.", "It is a half-metal, with its gap in the minority spin. r²SCAN puts europium's filled 4f states too high, which often closes a gap, and then makes its magnetic order and spin polarisation unreliable. In that functional the crystal's electrons nearly fill whole bands, so the real one may well be a semiconductor."]}}